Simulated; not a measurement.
{"formula": "SrZnOS", "space_group": "Cmc2_1", "property": "band gap", "method": {"name": "HSE06, without phonons or spin–orbit coupling, but for the values that name the coupling", "program": "dft", "known_error": "In our tests on 150 semiconductors to which it gave 1 to 4 eV, HSE06 missed the measured gap by 0.3 eV on average, and was up to about 1 eV too narrow in ionic ones."}, "structure": {"cell": {"a": 3.917, "b": 13.339, "c": 5.969}, "sites": [["Sr", "4a", 0, 0.1511, 0], ["Zn", "4a", 0, 0.4325, 0.076], ["O", "4a", 0, 0.4454, 0.4052], ["S", "4a", 0, 0.1664, 0.4978]], "relaxed_in": "r²SCAN", "starting_structure": "a calculated one from the Open Quantum Materials Database"}, "values": {"band_gap_eV": 3.8, "gap_type": "direct", "valence_top_at": "Γ", "conduction_bottom_at": "Γ", "least_direct_gap_eV": 3.8, "band_gap_with_spin_orbit_eV": 3.79}, "ground_state": {"method": "r²SCAN", "program": "dft", "energy_above_hull_meV_per_atom": 9, "band_gap_eV": 3.09, "magnetic_order": "none"}, "notes_on_the_results": {"notes": ["The gap with spin–orbit coupling is HSE06's, less the 0.01 eV that the coupling takes from the gap in r²SCAN on this structure.", "The remaining notes are on the crystal's structure and ground state.", "The crystal lies 9 meV per atom above another structure of this formula, one from OQMD in space group P6_3mc."]}, "run_times": {"this_property": ["HSE06 single point (8 atoms, 48 k-points): 10 s on 16 vCPUs (AMD EPYC).", "r²SCAN+SOC single point with band energies (8 atoms, 60 k-points, with a search for the band edges over many further k-points): 19 s on 16 vCPUs (AMD EPYC).", "Together these used 7.7 vCPU-minutes.", "Of these, the runs added for a study of the band edges with spin–orbit coupling (methods run: r²SCAN+SOC) used 5.1 vCPU-minutes.", "A calculation may also rest on runs that weren't added for it."]}}